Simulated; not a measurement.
{"formula": "ZnInAlSe4", "space_group": "I-4", "property": "spin–orbit splittings at the band edges", "method": {"name": "r²SCAN with spin–orbit coupling", "program": "dft", "known_error": "In our tests on 11 semiconductors with no atom heavier than tellurium, r²SCAN's split-off energies were typically 5% under the measured ones (in Carrier and Wei, arXiv:cond-mat/0403409), while its gaps are usually too narrow, and its spin splittings have had only one test against measurement (Sakano et al., arXiv:1205.3005)."}, "notes": ["The bands, and so the gap, were made self-consistent with spin–orbit coupling, with no atom moved.", "The remaining notes are on the crystal's structure and ground state.", "The gap in r²SCAN+rVV10 is typically 20 to 30% too narrow, by our tests."], "values": {"r²SCAN_gap_without_the_coupling_eV": 1.9, "r²SCAN_gap_with_the_coupling_eV": 1.79, "valence_top_at": "Γ", "conduction_bottom_at": "Γ", "valence_split_off_energy_eV": 0.36, "valence_spin_splitting_meV": 0, "valence_spin_splitting_coefficient_α_eV_Å": "under 0.05", "conduction_spin_splitting_meV": 0, "conduction_spin_splitting_coefficient_α_eV_Å": 0.08}, "structure": {"cell": {"a": 5.599, "c": 11.249}, "sites": [["Zn", "2a", 0, 0, 0], ["In", "2c", 0, 0.5, 0.25], ["Al", "2d", 0, 0.5, 0.75], ["Se", "8g", 0.2208, 0.2523, 0.6148]], "relaxed_in": "r²SCAN+rVV10", "starting_structure": "a calculated one from the Alexandria database"}, "ground_state": {"method": "r²SCAN+rVV10", "program": "dft", "energy_above_hull_meV_per_atom": 1, "magnetic_order": "none"}, "notes_on_the_results": {"notes": ["Without the coupling, the valence edge at Γ has three levels within 172 meV. With it, the second pair of levels there lies 87 meV lower than the first, and the third 436 meV lower. That fits one threefold level which the crystal field has split, with a split-off energy of 362 meV, though the levels' orbitals weren't examined.", "Without the coupling, the conduction edge isn't a threefold level that lies clear of the other bands, so it gets no split-off energy.", "Spins at the valence edge: the band's two branches lie within 1 meV of each other. Near Γ they have no splitting that is linear in k, or one with a coefficient under 0.05 eV Å. The fit gives about 0.014, which is too small to be resolved here.", "Spins at the conduction edge: the band's two branches lie within 1 meV of each other. Near Γ they part by 2αk, with a linear coefficient α of 0.08 eV Å across [0 0 1] and next to nothing along it. The spins turn the opposite way to k as k goes round the point, in Dresselhaus's pattern. Their component along any one axis makes up at most 50% of their squared length, with each direction of k weighted by its splitting squared. Rashba's pattern makes up 0% of the spins' squared length, with the same weights."]}, "run_times": {"this_property": ["r²SCAN single point, 2 runs (7 atoms): 7 s (4×4×4 k-mesh) and 12 s (245 k-points) on 4 vCPUs (Intel Xeon).", "r²SCAN single point with band energies, 2 runs (7 atoms, 4×4×4 k-mesh): 8 s (bands at 8 k-points) and 14 s (bands at 49 k-points) on 4 vCPUs (Intel Xeon).", "r²SCAN+SOC single point with band energies (7 atoms, 4×4×4 k-mesh, with a search for the band edges over many further k-points): 17 s on 16 vCPUs (AMD EPYC).", "Together these used 7.3 vCPU-minutes."]}}